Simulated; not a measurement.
{"formula": "CaIr(BO3)2", "space_group": "R-3", "property": "phonon spectrum", "method": {"name": "harmonic phonons by finite displacements in r²SCAN", "program": "The DFT code for the forces and phonopy 4.13 for the dynamical matrices, with our own scripts for the force constants, their interpolation and the sums", "known_error": "In our tests of r²SCAN on magnetic insulators, mostly with a U, the highest optical frequency at Γ, without any longitudinal shift, was typically 1% from the measured one and at worst 35% (17 crystals), and the entropy, which lacks the spins' part, up to 22% too low (4). Those tests had phonopy's usual interpolation, and not this one, which hasn't been tested against measurement. It's least sure for the softest sound waves, which it can make too stiff or too soft, and so for the displacements, above all in layers, chains or molecules."}, "notes": ["The force constants are from frozen waves at 8 distinct wavevectors, on a superlattice that is at least 9 Å across.", "Its magnetic state has less symmetry than its space group, as has any distortion that comes with it, which can split modes, and where it makes two kinds of one named point, the softer is listed.", "The LO–TO splitting is from Born charges and ε∞ found by perturbation theory with PBEsol+U, on the crystal as relaxed in PBEsol+U, with a U of 2.5 eV on Ir, so the longitudinal modes and the highest frequency are less sure than the rest.", "The optical frequencies at Γ are without the shift of the longitudinal modes.", "On a superlattice under 10 Å across the displacements may be off by 5% or more, since it has few of the long waves on which they rest.", "The sums over the modes are given whether or not the crystal survives to each temperature, and leave out anharmonicity, thermal expansion and the spins' part.", "An instability between the calculated wavevectors could be missed, as could a weak one to a uniform strain.", "The Debye temperature is that of a Debye spectrum with the same mean frequency, and can lie far from the usual one, which rests on the sound waves.", "Wavevectors q are in the reciprocal axes of the conventional cell.", "The values leave out spin–orbit coupling.", "The remaining notes are on the crystal's structure and ground state.", "The magnetic orders were compared without spin–orbit coupling, which is strong on Ir, and can change which is lowest.", "r²SCAN can choose the wrong magnetic order, or give one to a crystal that really has none."], "caution": "The crystal's structure or ground state is in some doubt; see the notes after the results.", "structure": {"cell": {"a": 4.81, "c": 15.864}, "sites": [["Ca", "3a", 0, 0, 0], ["Ir", "3b", 0, 0, 0.5], ["B", "6c", 0, 0, 0.2363], ["O", "18f", 0.0273, 0.2987, 0.2397]], "relaxed_in": "r²SCAN", "starting_structure": "a calculated one from the Open Quantum Materials Database"}, "values": {"has_imaginary_modes": false, "highest_frequency_cm-1": 1323, "optical_frequencies_at_gamma_cm-1": [178, 180, 224, 225, 241, 260, 261, 272, 272, 359, 378, 425, 426, 454, 482, 631, 642, 668, 669, 730, 739, 948, 951, 1163, 1175, 1195, 1201], "highest_longitudinal_frequency_at_gamma_cm-1": 1323, "frequencies_at_zone_boundary_cm-1": {"q = (0, 0, 3/2)": [73, 73, 116, 138, 143, 231, 234, 242, 270, 272, 280, 287, 326, 352, 434, 435, 474, 478, 628, 639, 669, 670, 741, 772, 949, 952, 1161, 1172, 1199, 1206], "q = (0, 1/2, 1)": [88, 118, 160, 175, 177, 202, 210, 240, 245, 264, 302, 315, 332, 392, 406, 410, 418, 468, 620, 671, 674, 687, 720, 737, 937, 956, 1142, 1211, 1225, 1280], "q = (1/2, 0, 1/2)": [104, 135, 150, 159, 190, 200, 208, 238, 250, 266, 284, 303, 345, 400, 400, 409, 432, 470, 618, 671, 680, 696, 718, 730, 940, 954, 1144, 1217, 1229, 1302]}, "dispersion_cm-1": {"(ζ, 0, 0)": {"ζ = 0": [0, 0, 0, 180, 191, 224, 225, 241, 260, 264, 272, 272, 359, 378, 426, 454, 467, 482, 631, 642, 668, 681, 730, 739, 948, 951, 1163, 1175, 1201, 1317], "ζ = 3/4*": [70, 84, 116, 167, 185, 210, 226, 246, 252, 271, 282, 293, 355, 378, 404, 432, 450, 467, 631, 661, 669, 676, 730, 744, 946, 948, 1161, 1200, 1212, 1265], "ζ = 3/2": [88, 118, 159, 175, 178, 199, 210, 239, 243, 263, 300, 314, 336, 400, 408, 410, 424, 469, 612, 673, 673, 687, 721, 736, 938, 955, 1147, 1215, 1222, 1287]}, "(ζ, ζ, 0)": {"ζ = 0": [0, 0, 0, 180, 190, 224, 225, 241, 260, 264, 272, 272, 359, 378, 426, 454, 468, 482, 631, 642, 669, 681, 730, 739, 948, 951, 1163, 1175, 1200, 1318], "ζ = 1/3*": [96, 141, 147, 174, 186, 202, 214, 222, 264, 277, 282, 293, 373, 388, 391, 422, 432, 437, 647, 664, 669, 678, 725, 726, 946, 948, 1183, 1196, 1212, 1285], "ζ = 1/2": [88, 119, 159, 175, 177, 202, 210, 239, 245, 264, 302, 315, 324, 398, 408, 410, 420, 469, 603, 672, 674, 687, 720, 737, 938, 956, 1139, 1215, 1221, 1284]}, "(0, 0, ζ)": {"ζ = 0": [0, 0, 0, 178, 181, 224, 225, 260, 261, 271, 272, 296, 359, 378, 425, 426, 479, 482, 631, 642, 668, 669, 739, 771, 948, 953, 1163, 1175, 1195, 1201], "ζ = 3/4*": [46, 46, 76, 159, 163, 231, 232, 256, 264, 264, 281, 289, 343, 365, 430, 431, 477, 480, 630, 641, 668, 669, 740, 771, 948, 952, 1163, 1174, 1197, 1203], "ζ = 3/2": [73, 73, 116, 138, 143, 231, 234, 242, 270, 272, 280, 287, 326, 352, 434, 435, 474, 478, 628, 639, 669, 670, 741, 772, 949, 952, 1161, 1172, 1199, 1206]}}, "density_of_states": {"bin_width_cm-1": 100, "percent_of_modes": [5, 13, 21, 8, 13, 0, 13, 7, 0, 7, 0, 5, 8, 0]}, "mean_frequency_cm-1": 525, "mean_frequency_by_element_cm-1": {"Ca": 216, "Ir": 196, "B": 871, "O": 517}, "debye_temperature_of_the_mean_frequency_K": 1008, "widest_gap_cm-1": 176, "branch_groups": [{"branches": 12, "range_cm-1": [0, 315], "kinetic_energy_percent": {"O": 51, "Ca": 23, "Ir": 21}}, {"branches": 6, "range_cm-1": [324, 482], "kinetic_energy_percent": {"O": 75, "B": 14}}, {"branches": 4, "range_cm-1": [603, 696], "kinetic_energy_percent": {"O": 91}}, {"branches": 2, "range_cm-1": [716, 772], "kinetic_energy_percent": {"B": 62, "O": 38}}, {"branches": 2, "range_cm-1": [937, 956], "kinetic_energy_percent": {"O": 99}}, {"branches": 4, "range_cm-1": [1132, 1323], "kinetic_energy_percent": {"B": 75, "O": 25}}], "zero_point_energy_meV_per_atom": 97.7, "vibrational_free_energy_meV_per_atom": {"50 K": 98, "100 K": 97, "200 K": 90, "298 K": 78, "600 K": 10, "1000 K": -130}, "vibrational_entropy_J_per_K_mol_atoms": {"50 K": 0.8, "100 K": 3.2, "200 K": 9.2, "298 K": 14.7, "600 K": 27.7, "1000 K": 39.2}, "isochoric_heat_capacity_J_per_K_mol_atoms": {"50 K": 1.8, "100 K": 5.7, "200 K": 11.8, "298 K": 15.6, "600 K": 21.2, "1000 K": 23.4}, "isochoric_specific_heat_at_298_K_J_per_g_K": 0.447, "mean_on_site_force_constant_N_per_m": {"Ca": 125, "Ir": 671, "B": 572, "O": 333}, "rms_displacement_along_one_axis_at_298_K_Å": {"Ca": 0.081, "Ir": 0.058, "B": 0.073, "O": 0.084}, "rms_displacement_along_one_axis_at_0_K_Å": {"Ca": 0.047, "Ir": 0.026, "B": 0.051, "O": 0.055}, "rms_displacement_by_axis_at_298_K_Å": {"Ca": {"c": 0.075, "perpendicular to c": 0.083}, "Ir": {"c": 0.066, "perpendicular to c": 0.054}, "B": {"c": 0.081, "perpendicular to c": 0.069}, "O": {"c": 0.097, "perpendicular to c": 0.076}}}, "ground_state": {"method": "r²SCAN", "program": "dft", "energy_above_hull_meV_per_atom": 91, "magnetic_order": "antiferromagnetic"}, "notes_on_the_results": {"notes": ["For the interpolation, each force constant, apart from the dipoles' part, which is summed by Ewald's method, is shared among its pair's periodic images, with weights that fall as the seventh power of their distance, and the shares are then adjusted to meet Born and Huang's conditions of rotational invariance and zero stress. That leaves the modes at the superlattice's own wavevectors as they were calculated.", "The zone's boundary is listed only where a wave doubles the cell. The softest mode there has 65% of its kinetic energy on Ir and 29% on O, and moves the atoms mostly perpendicular to c.", "The forces are those of its calculated antiferromagnetic order at 0 K.", "The dispersion's lines are in the reciprocal axes of the conventional cell, and run from Γ up to the wave that doubles the primitive cell. A point with * is interpolated, which is least sure for the lowest branches, and can make a real mode imaginary, or an imaginary one real. At ζ = 0 the longitudinal modes have their shift for that direction. On a superlattice under 10 Å across, a low mode with * can be off by half or more, as one was in our test of HfVGe. The moments make some equivalent directions unlike. Each line is only one of those, and its indices don't say which.", "The remaining notes are on the crystal's structure and ground state.", "Without a U, the gap in r²SCAN of a compound with moments on an open d shell can be several times too narrow."]}, "run_times": {"this_property": ["r²SCAN single point, 151 runs (spin-polarised): from 15 s (20 atoms, 360 k-points) to 6.3 min (40 atoms, 180 k-points) on 16 vCPUs, summing to 4.1 h.", "PBEsol+U single point, 4 runs (20 atoms, spin-polarised): from 11 s (24 k-points, light settings) to 25 s (40 k-points) on 4 vCPUs (Intel Xeon), summing to 71 s.", "PBEsol+U single point (20 atoms, 192 k-points, spin-polarised): 12 s on 16 vCPUs (AMD EPYC).", "PBEsol+U search for the lowest filling of the orbitals, 2 runs (20 atoms, 18 k-points, spin-polarised, light settings): 8 to 21 s each on 4 vCPUs (Intel Xeon).", "PBEsol+U relaxation (20 atoms, 90 k-points, spin-polarised, 6 steps): 15 s on 16 vCPUs (AMD EPYC).", "PBEsol+U single point with band energies, 3 runs (20 atoms, 192 k-points, spin-polarised): from 11 s (bands at 15 k-points) to 56 s (bands at 346 k-points) on 16 vCPUs, summing to 89 s.", "PBEsol+U DFPT permittivity and Born charges with their ground state (20 atoms, 120 k-points, further k-points of its own for the field's response, spin-polarised): 96 s on 16 vCPUs (Intel Xeon).", "phonopy, phonon spectrum and thermal properties from given force constants (10 atoms): 5 s on 4 vCPUs (AMD EPYC).", "phonopy, phonon spectrum and thermal properties from given force constants (10 atoms): 66 s on 1 vCPU (Intel Xeon).", "phonopy, phonon density of states from given force constants (10 atoms): 28 s on 1 vCPU (Intel Xeon).", "phonopy, phonon dispersion from given force constants (10 atoms): 1 s on 1 vCPU (Intel Xeon).", "Together these used 67 vCPU-hours."]}}